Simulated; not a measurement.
{"formula": "Cu2SiS3", "space_group": "Cc", "property": "effective masses", "method": {"name": "r²SCAN without spin–orbit coupling or phonons, as the bare bands' conductivity masses, averaged over each edge's carriers at 300 K", "program": "The DFT code and BoltzTraP2 26.3.1", "known_error": "In our tests against HSE06 with spin–orbit coupling, r²SCAN's mean masses were 8% off for the electrons of 12 semiconductors and 13% off for the holes of nine, which were mostly too light."}, "notes": ["A carrier's mass is the harmonic mean over directions.", "The distance to the next band is the least at one k-point, among the states within 0.1 eV of the edge.", "The remaining notes are on the crystal's structure and ground state.", "A crystal with this formula and space group has been made, but this one began from another, predicted structure, and needn't have the same arrangement of atoms.", "r²SCAN puts Cu's and Ag's filled d levels too high, so such a compound's gap is typically 0.6 to 1.1 eV too narrow, and can close."], "caution": "The crystal's structure or ground state is in some doubt; see the notes after the results.", "structure": {"cell": {"a": 6.308, "b": 11.103, "c": 6.289, "beta": 71.7}, "sites": [["Cu", "4a", -0.0003, 0.0874, -0.0027], ["Cu", "4a", 0, 0.2549, 0.5], ["Si", "4a", 0.0215, 0.4152, 0.9771], ["S", "4a", 0.3716, 0.4158, 0.8803], ["S", "4a", 0.3868, 0.0757, 0.8526], ["S", "4a", 0.3821, 0.2387, 0.3797]], "relaxed_in": "r²SCAN", "starting_structure": "a calculated one from the Open Quantum Materials Database"}, "values": {"electron_mass_mₑ": 0.33, "electron_masses_by_direction_mₑ": {"at 6° from the normal to the ab plane": 0.23, "at 6° from a": 0.4, "along b": 0.43}, "electron_density_of_states_mass_mₑ": 0.31, "effective_density_of_conduction_states_at_300_K_per_cm3": 4.4e+18, "conduction_bottom_at": "Γ", "distance_to_the_next_conduction_band_eV": 0.54, "hole_mass_mₑ": 1.2, "hole_masses_by_direction_mₑ": {"at 8° from the normal to the ab plane": 0.67, "along b": 1.7, "at 8° from a": 2.9}, "hole_density_of_states_mass_mₑ": 2.1, "effective_density_of_valence_states_at_300_K_per_cm3": 7.4e+19, "valence_top_at": "Γ", "distance_to_the_next_valence_band_eV": 0.06}, "ground_state": {"method": "r²SCAN", "program": "dft", "energy_above_hull_meV_per_atom": 6, "magnetic_order": "none"}, "notes_on_the_results": {"notes": ["The remaining notes are on the crystal's structure and ground state.", "The crystal's relaxation moved far from the starting structure."]}, "run_times": {"this_property": ["r²SCAN single point with band energies, 5 runs (12 atoms, 45 k-points): from 6 s (bands at 88 k-points) to 27 s (bands at 320 k-points) on 16 vCPUs (AMD EPYC), summing to 93 s.", "BoltzTraP2, band interpolation and Boltzmann transport (12 atoms, 6 bands, 621 irreducible k-points): 10 s on 4 vCPUs (AMD EPYC).", "Together these used 25 vCPU-minutes."]}}